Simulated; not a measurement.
{"formula": "CaUMo4O16", "space_group": "P2/c", "property": "refractive index and optical absorption", "method": {"name": "r²SCAN by independent particles, moved to HSE06's gap, without excitons, local fields, phonons or spin–orbit coupling", "program": "dft", "known_error": "In our tests on 54 crystals with direct gaps over 1.2 eV, it missed the refractive index measured below the gap by 3% on average, while Abbe numbers were about a quarter too high, and absorption near the edge was often only half the measured."}, "notes": ["The onsets share the error of HSE06's gap.", "Coordinates of k are in the reciprocal axes of the conventional cell.", "The remaining notes are on the crystal's structure and ground state.", "Where empty 5f levels set the gap, that in r²SCAN can be far narrower than a hybrid functional's, and we haven't tested it against measurement.", "With spin–orbit coupling a gap in r²SCAN is usually too narrow, so it needn't be nearer the real one than the gap without."], "caution": "Some of these results are doubtful; see the notes after them.", "structure": {"cell": {"a": 8.24, "b": 6.687, "c": 14.043, "beta": 125.47}, "sites": [["Ca", "2e", 0, 0.2005, 0.25], ["U", "2f", 0.5, 0.2015, 0.25], ["Mo", "4g", 0.1998, 0.3297, 0.9036], ["Mo", "4g", 0.2972, 0.3302, 0.5927], ["O", "2e", 0, 0.5655, 0.25], ["O", "2f", 0.5, 0.5603, 0.25], ["O", "4g", 0.0949, 0.3443, 0.5979], ["O", "4g", 0.136, 0.0816, 0.8754], ["O", "4g", 0.1866, 0.3515, 0.4376], ["O", "4g", 0.2836, 0.2007, 0.2523], ["O", "4g", 0.3132, 0.3507, 0.0661], ["O", "4g", 0.371, 0.0783, 0.6277], ["O", "4g", 0.4065, 0.3477, 0.9026]], "relaxed_in": "r²SCAN", "starting_structure": "a measured one from the Crystallography Open Database"}, "values": {"refractive_index_at_long_wavelengths": 2.09, "electronic_permittivity": 4.38, "refractive_index_at_589_nm": 2.16, "refractive_index_at_589_nm_by_polarisation": {"along b": 2.14, "nearly perpendicular to the bc plane": 2.16, "at 10° from c": 2.17}, "birefringence_at_long_wavelengths": 0.03, "birefringence_at_589_nm": 0.03, "abbe_number": 23, "onset_of_direct_absorption_at_1_per_μm_eV": 3.98, "onset_above_band_gap_eV": 0.07, "onset_of_direct_absorption_at_10_per_μm_eV": 4.5, "direct_absorption_at_589_nm_per_μm": 0, "efficiency_of_an_ideal_solar_cell_0.5_μm_thick_by_direct_absorption_percent": 0.0}, "ground_state": {"method": "r²SCAN", "program": "dft", "energy_above_hull_meV_per_atom": 0, "magnetic_order": "none"}, "notes_on_the_results": {"notes": ["Every transition is moved up by 1.48 eV, which makes the least direct gap 3.91 eV, as in HSE06. That is also its band gap. The calculated cell is nearly 2 copies of a smaller one, whose bands it folds together, so the least direct gap here may be an indirect gap of that smaller cell.", "The transition across r²SCAN's least direct gap, at the zone-boundary point k = (0, 0.5, 0) in this cell's folded zone, is forbidden or nearly so: its Kane energy 2|p|²/m is under 0.01 eV. The first transition at that point whose mean Kane energy is 1 eV or more lies 1.50 eV higher.", "Some polarisation reaches 1 per μm at 3.96 eV, and at 4.12 eV all of them do, a spread of 0.16 eV. The first polarisation lies nearly perpendicular to the ab plane and the last at 5° from a, 90° apart. In between, the strongest absorption falls back to 1.6 per μm, at 4.07 eV.", "Up to 11 eV, the mean ε₂, smoothed by 0.1 eV, has peaks of 2.3 at 4.7 eV, 8.1 at 6.5 eV, 4.6 at 9.5 eV and 4.5 at 10.4 eV.", "With an empty 5f shell, the real absorption can begin far under HSE06's gap. UO₃'s begins about 1 eV under it (Wei et al., Chem. Sci. 16, 6744, 2025), and uranyl salts absorb from 2.5 eV (Skrodzki et al., Sci. Rep. 8, 11629, 2018), though our HSE06 gives UO₂F₂ a gap of 5.0 eV. If p, d or f levels of uranium form a band edge, spin–orbit coupling mixes them, which can brighten a weak or forbidden transition, though not one that parity forbids, and can shrink the spread between polarisations. r²SCAN misplaces the f levels of uranium, so the transitions from or to them are unreliable.", "Spin–orbit coupling, which is left out, narrows the band gap by 0.19 eV, and may move the onsets by as much.", "A uranyl group also absorbs light from about 2.5 eV (Skrodzki et al., 2018, Sci. Rep. 8, 11629), by an excitation within the group, which a band gap leaves out.", "The remaining notes are on the crystal's structure and ground state.", "The ground state's band edges weren't searched for again with spin–orbit coupling, so its gap with that may be too wide."]}, "run_times": {"this_property": ["HSE06 single point with band energies (44 atoms, 18 k-points, bands at 6 k-points): 6.8 min on 32 vCPUs (AMD EPYC).", "r²SCAN single point with independent-particle optics (44 atoms, 32 k-points, 16-point k-mesh for the optics, 384 bands, k·p interpolation between the k-points): 2.1 min on 16 vCPUs (Intel Xeon).", "r²SCAN single point with independent-particle optics (44 atoms, 32 k-points, 1 k-point for the optics, 137 empty bands): 44 s on 16 vCPUs (AMD EPYC).", "Together these used 4.4 vCPU-hours."]}}